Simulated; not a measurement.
{"formula": "Mg2Pt2Zn3", "space_group": "C2/m", "property": "relaxed structure and formation energy", "method": {"name": "r²SCAN", "program": "our DFT code", "known_error": "On alloys and other crystals with few anions or none in our tests, it missed measured formation enthalpies by 0.05 eV per atom and volumes by 1.5% on average. Its competing phases and elements may have used any of our builds. Put on one zero, their energies agreed within 0.13 meV per atom in nine of ten, but about one magnetic run in fifty ended in another state."}, "notes": ["A learned potential took the relaxation's first steps, and DFT finished it. No distortion of lower symmetry was looked for, except any that an order of spins or orbitals brings, so the crystal may be unstable against one.", "The values with spin–orbit coupling rest on a further run, with no atom moved. All the others leave it out. In our tests on six compounds, our DFT code and VASP differed by 0.01 eV per atom on average in the coupling's effect on the formation energy.", "The hull is built from a list of measured and predicted phases of these elements, in the same method. Most of those were relaxed by a learned potential and then loosely by DFT, which in a few left the potential's cell as it was.", "In our tests the cohesive energies of 22 transition metals missed by 0.4 eV per atom on average, and a compound carries its elements' errors in proportion.", "The states at the Fermi level are averaged over about 0.1 eV.", "A label such as Zn1 counts that element's sites, in the structure's order.", "The formation energy is relative to hcp Mg, fcc Pt and hcp Zn."], "structure": {"cell": {"a": 9.035, "b": 3.777, "c": 6.209, "beta": 95.56}, "sites": [["Mg", "4i", 0.1363, 0, 0.4267], ["Pt", "4i", 0.4206, 0, 0.2658], ["Zn", "2a", 0, 0, 0], ["Zn", "4i", 0.2847, 0, 0.8672]], "relaxed_in": "r²SCAN", "before_relaxation": {"source": "a calculated one from the Alexandria database", "space_group": "C2/m", "cell": {"a": 9.152, "b": 3.798, "c": 6.287, "beta": 95.43}, "sites": [["Mg", "4i", 0.1359, 0, 0.4265], ["Pt", "4i", 0.4196, 0, 0.2683], ["Zn", "2a", 0, 0, 0], ["Zn", "4i", 0.2852, 0, 0.8665]]}}, "values": {"formation_energy_eV_per_atom": -0.557, "energy_above_hull_meV_per_atom": 48, "cohesive_energy_eV_per_atom": 3.3, "band_gap_eV": 0.0, "states_at_fermi_level_per_eV_per_atom": 0.22, "unenhanced_sommerfeld_coefficient_mJ_per_K2_per_mol_of_atoms": 0.52, "density_g_per_cm3": 10.0, "volume_Å3_per_atom": 15.06, "magnetic_order": "none", "formation_energy_with_spin_orbit_eV_per_atom": -0.538, "band_gap_with_spin_orbit_eV": 0.0, "states_at_fermi_level_with_spin_orbit_per_eV_per_atom": 0.22, "dimensions_of_bonding": 3, "is_polar": false, "nearest_neighbours_Å": {"Zn–Zn": 2.62, "Pt–Zn": 2.65, "Mg–Mg": 2.71}, "neighbours": {"Mg": "3 Mg (1 at 2.71 and 2 at 2.87 Å), 4 Zn (2 at 2.77, 1 at 2.81 and 1 at 2.93 Å) and 5 Pt (2 at 2.77, 2 at 2.83 and 1 at 2.85 Å) [cuboctahedron]", "Pt": "6 Zn (3 at 2.65, 2 at 2.72 and 1 at 2.86 Å), 5 Mg (2 at 2.77, 2 at 2.83 and 1 at 2.85 Å) and 1 Pt at 3.12 Å [cuboctahedron]", "Zn1": "4 Pt at 2.65 Å, 6 Zn at 2.78 Å and 2 Mg at 2.81 Å [cuboctahedron]", "Zn2": "5 Zn (2 at 2.62 and 3 at 2.78 Å), 4 Pt (1 at 2.65, 2 at 2.72 and 1 at 2.86 Å) and 3 Mg (2 at 2.77 and 1 at 2.93 Å) [cuboctahedron]"}, "lowest_mixture_of_other_formulas": [{"formula": "MgPtZn", "space_group": "Imma", "share_of_atoms": 0.643, "formation_energy_eV_per_atom": -0.683, "structure_is_by_analogy": true}, {"formula": "Mg2PtZn3", "space_group": "R-3m", "share_of_atoms": 0.214, "formation_energy_eV_per_atom": -0.485, "structure_is_from": "Alexandria"}, {"formula": "PtZn3", "space_group": "I4/mmm", "share_of_atoms": 0.143, "formation_energy_eV_per_atom": -0.441, "structure_is_from": "the Materials Project"}], "energy_above_that_mixture_meV_per_atom": 48}, "notes_on_the_results": {"notes": ["Another structure of this formula, one from Alexandria in space group C2/m too but with its atoms arranged differently, lies 11 meV per atom below the crystal. That structure has a formation energy of −0.568 eV per atom and 16.5 Å³ per atom, and is listed with 7 atoms in its primitive cell. On its own mesh of k-points, that structure's gap is zero in r²SCAN.", "No lower state came from starting with parallel spins."]}, "run_times": {"relaxation_and_ground_state": ["The learned potential PET-MAD, first guess at the structure, which DFT may not use (7 atoms): 14 s on 4 vCPUs (Intel Xeon).", "Our DFT code, r²SCAN single point, 4 runs (7 atoms): from 14 s (300 k-points, light settings) to 17 s (300 k-points, spin-polarised, light settings) on 4 vCPUs, summing to 62 s.", "Our DFT code, r²SCAN single point (7 atoms, 864 k-points): 6 s on 16 vCPUs (AMD EPYC).", "Our DFT code, r²SCAN relaxation, 2 runs (7 atoms, 7 steps): 9 s (360 k-points) and 11 s (864 k-points) on 16 vCPUs (AMD EPYC).", "Our DFT code, r²SCAN single point with band energies (7 atoms, 480 k-points, bands at 543 k-points): 14 s on 16 vCPUs (AMD EPYC).", "Our DFT code, r²SCAN single point with density of states (7 atoms, 240 k-points, 1,920-point k-mesh for the density of states): 9 s on 16 vCPUs (AMD EPYC).", "Our DFT code, r²SCAN+SOC single point with density of states (7 atoms, 240 k-points, 1,920-point k-mesh for the density of states): 34 s on 16 vCPUs (AMD EPYC).", "Together these used 27 vCPU-minutes."]}}